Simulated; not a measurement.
{"formula": "Ca4NiO6", "space_group": "R-3c", "property": "point defect", "of": {"defect": "interstitial Ca"}, "method": {"name": "r²SCAN supercell at one k-point, searched from several starting structures in PBEsol, relaxed in VASP, given its energies by single points in our DFT code, corrected for its size, and set against HSE06's band edges", "program": "VASP 6.6.1 for the supercells' structures, with our DFT code for their energies, our DFT code for the band edges and the permittivity, and pydefect 0.10.1 for the correction", "known_error": "This sort of defect wasn't checked systematically, but donors' levels deeper than 0.1 eV were 0.4 eV from measured ones on average, and anion vacancies' 0.6 eV; formation energies were 0.5 eV off for Schottky and Frenkel pairs, nearly all in halides, and a like calculation of neutral oxygen vacancies was 0.8 eV off. All those tests but the oxygen vacancies' had VASP's energies for the supercells, and not our DFT code's. The cells weren't relaxed again in our DFT code, which would usually change the energies only slightly. A capture's relaxation and emission peak are more sensitive to that."}, "notes": ["Charges from +2 to 0 were calculated, in a supercell of 88 atoms whose images lie 11.1 Å apart. There, at one mean-value k-point, away from Γ, VASP relaxed seven defect structures with PBEsol, and then, with r²SCAN, the best at each charge that the defect held. A relaxation stops, often at its first step in the second functional, once it is predicted to gain under 4 meV more in the first or 8 meV in the second, and that gain is counted. One that runs out of steps may have up to 50 meV left. The size correction (after Kumagai and Oba) uses a static permittivity of 15.2 to 16.2 by axis.", "The remaining notes are on the crystal's structure and ground state.", "The gap in r²SCAN is typically 20 to 30% too narrow, by our tests."], "caution": "Some of these results are doubtful; see the notes after them.", "values": {"host_band_gap_eV": 3.04, "stable_charges": [2, 1, 0], "further_charges_may_be_stable": true, "transition_levels": [{"charges": "+2/+1", "above_valence_band_eV": 1.86, "below_conduction_band_eV": 1.18, "kind": "electron localised at the defect"}, {"charges": "+1/0", "above_valence_band_eV": null, "below_conduction_band_eV": null}], "formation_energy_with_fermi_level_at_valence_band_top_eV": {"+2": 2.0, "+1": 3.86, "0": null}, "formation_energy_with_fermi_level_in_mid_gap_eV": 5.04, "growth_for_these_energies": {"chemical_potentials_from_elements_at_0_K_eV": {"Ca": -5.68}, "in_equilibrium_with": ["solid CaO from the Materials Project", "solid Ca₃Ni₂O₆ (structure by analogy)"]}, "unpaired_electrons": {"+2": 0, "+1": 1}, "capture_of_a_carrier": {"charge_before": 1, "captures": "hole", "zero_phonon_line_eV": 1.86, "relaxation_energy_eV": 0.72, "mean_phonon_energy_meV": 55, "huang_rhys_factor": 13.2, "classical_barrier_to_nonradiative_capture_eV": 0.45, "emission_peak_if_radiative_eV": 1.14, "emission_width_at_300_K_eV": 0.53}}, "structure": {"cell": {"a": 9.093, "c": 11.075}, "sites": [["Ca", "6a", 0, 0, 0.25], ["Ca", "18e", 0.3714, 0, 0.25], ["Ni", "6b", 0, 0, 0], ["O", "36f", 0.0296, 0.1846, 0.4006]], "relaxed_in": "r²SCAN", "starting_structure": "a guess, made by putting other elements into another crystal's structure, and relaxing or resizing it with learned potentials"}, "ground_state": {"method": "r²SCAN", "program": "our DFT code", "energy_above_hull_meV_per_atom": 0, "magnetic_order": "none"}, "notes_on_the_results": {"notes": ["Aligned by the mean electrostatic potential, HSE06's valence-band top lies 0.81 eV below r²SCAN's, and its conduction-band bottom 0.51 eV above r²SCAN's, whose gap is 1.72 eV with the supercell's settings. Unless it is said below, a deep level stays put while those edges move, so its depth changes by that edge's shift.", "The formation energies and levels are from single points in our DFT code with r²SCAN, at the same k-point, on the structures that VASP relaxed: the perfect cell's and the defect's at a charge of +2, and also as the trapped electron distorts it. The elements' energies are our DFT code's too, as the chemical potentials are. The structures, the spins, the orbitals that decide which states count, the band masses and the relaxation that follows a capture are VASP's. So are r²SCAN's own gap and band edges above, and the energy by which the perfect crystal traps a carrier, which therefore compares only roughly with the energies here.", "At the level (+2/+1) the electron is localised on a single Ni (one with 6 O neighbours). Its energy is taken from the orbital that it fills, in the distorted cell with that orbital empty, since r²SCAN would spread it out, and moves with the conduction-band bottom from r²SCAN to HSE06. The level (+1/0) isn't given: a further electron may well be held like the one before it, but this method can't show how deeply. It isn't known whether the defect can turn negative.", "At a charge of +2, it has 6 O at 2.16 to 2.49 Å, and one Ca atom has moved 1.5 Å away from it. At a charge of +1 the defect has the localised electron. 52% of its orbital is on one Ni, with 26% in all on two O nearby. The Ni's 6 bonds to O, of 1.90 to 1.96 Å, lengthen by between 0.00 and 0.19 Å.", "By these energies the crystal can't form from O₂ at 1000 K and 1 bar (−1.10 eV for O), so the growth that needs the least of that gas is taken, whether or not it is the best. From its element at 0 K, whatever else that would form, it costs 5.68 eV less.", "At a charge of +1 the defect can capture a hole from the valence-band top, which frees 1.86 eV. The atoms then move, by 1.4 amu^½ Å in mass-weighted distance, and give 0.72 eV to phonons, so the emission peaks at 1.14 eV. Of that relaxation, 0.23 eV is the correction for the cell's size, mostly for the ions' polarisation beyond it. The motion and its forces are only those within the cell. By the forces that set off that motion, the phonons' mean energy is 55 meV, and so the Huang–Rhys factor is 13. That makes the band 0.47 eV wide at half its height in the cold, and 0.53 eV at 300 K. The two states' parabolas cross 0.45 eV up, which is the classical barrier to capture without light. Any error in HSE06's gap passes into these energies. Stiff modes rule the phonons' mean energy, so the Huang–Rhys factor is a lower bound. The hole is taken from its band's edge, though by this method it first traps itself in this crystal, by perhaps 0.27 eV, which would lower the zero-phonon line by as much. In our tests in GaN, this method's emission peaks were 0.15 to 0.9 eV too low.", "By this method an electron also traps itself in the perfect crystal, by 0.56 eV, so no more than the rest of its depth binds it to the defect.", "These numbers aren't settled, and are only for information. With the Fermi level at the valence-band top, the formation energy came out at 6.78 eV or less at a charge of 0. A bound isn't a run's energy, but that of the next charge with a weakly bound carrier added.", "Only its likeliest places were calculated, so a lower one may have been missed. Only the nearest neighbours are listed, so longer bonds may be left out. The host's Ni may turn high-spin beside a defect, which wasn't sought, so lower states may have been missed. In such a compound of Ni, HSE06's gap may be too wide as well as too narrow, and the levels' depths err with it. The edges' error also passes into the formation energies of charged states, and of those with a shallow or localised carrier."]}, "run_times": {"this_property": ["Our DFT code, r²SCAN single point (22 atoms, 32 k-points): 10 s on 4 vCPUs (Intel Xeon).", "Our DFT code, HSE06 single point (22 atoms, 32 k-points): 48 s on 16 vCPUs (Intel Xeon).", "Our DFT code, r²SCAN single point with band energies (22 atoms, 108 k-points, bands at 4 k-points): 24 s on 4 vCPUs (Intel Xeon).", "Our DFT code, r²SCAN DFPT Γ-point phonons, permittivity and Born charges with their ground state (22 atoms, 54 k-points, further k-points of its own for the field's response): 97 s on 16 vCPUs (Intel Xeon).", "pydefect, finite-size charge corrections, 14 runs: 2 to 4 s each on 4 vCPUs (AMD EPYC), summing to 36 s.", "Our DFT code, r²SCAN single point, 3 runs (1 k-point): from 43 s (89 atoms, charged cell) to 72 s (88 atoms) on 4 vCPUs (Intel Xeon), summing to 3.0 min.", "Our DFT code, r²SCAN single point with band energies (22 atoms, 108 k-points, bands at 14 k-points): 25 s on 4 vCPUs (Intel Xeon).", "Its runs, timed or not, include those on the perfect crystal, and any on an element, but not those behind its hull of competing phases."]}}